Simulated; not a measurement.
{"step": "Ti(N(CH3)2)3(Cp)* → Ti(N(CH3)2)2(Cp)* + N(CH3)2*", "covered_by": "(Cp)*, 5 in the cell, or 2.8 a nm²", "abbreviations": {"Cp": "cyclopentadienyl, C5H5"}, "face": "C54-TiSi₂(111)", "about": "Part of a network of reactions for the thermal atomic layer deposition of TiSi2 on itself. The slab was cut from the crystal at rev-vdW-DF2's lattice (a = 4.805, b = 8.267, c = 8.541 Å), and is 6.9 Å thick, with its lowest 42% of atoms held and Si outermost. In rev-vdW-DF2 it had the lowest surface energy of 26 endings of 9 low-index faces that aren't polar, each in its smallest cell, at chemical potentials midway between those of the film's equilibria with its two neighbouring solids. In rev-vdW-DF2's tests of this slab with Cl, CO and an adatom, a finer k-mesh than the energies' moved an energy of adsorption by up to 0.01 eV (1.1%), a wider cell (where the site was the same) by 0.006 eV (0.5%), and more held layers by 0.04 eV (3.5%), where the percentages are of those energies' mean size. The film is taken to be this form of the crystal, though it may grow in another, or be amorphous.", "method": "Plane-wave PAW DFT in our DFT code. rev-vdW-DF2 made the structures and vibrations, from starts that learned potentials proposed, and r²SCAN+rVV10, optB88-vdW and RPBE are single points on those structures. optB88-vdW is close kin to rev-vdW-DF2, so their agreement shows little. RPBE has no dispersion, so it binds large fragments too weakly, to the slab and to each other. A star marks what is adsorbed. Energies are electronic, with no zero-point energy unless they say so. PET-MAD ran with D3 dispersion. The slab is Ti32Si64, with its lowest 40 atoms held, in a cell of 1.82 nm² by 27.5 Å, with a dipole correction. Its k-mesh is 2×2 shifted for structures and 2×2 shifted for energies, which are extrapolated from a Gaussian smearing of 0.2 eV. Each energy had a search for lower electronic states. rev-vdW-DF2's also tested for a magnet, and the other methods have spin only where it found one. In a bond or a structure the slab's atoms are marked (s) and the layer's (l), and z is from the slab's highest atom under the layer alone. Atoms count as bonded within 1.22 times the sum of their covalent radii plus 0.1 Å, and hollows of different stacking aren't told apart. Wavenumbers are with the slab held still, so by the reduced mass the stretch of a bond to one of its atoms is too low, by up to about half where that atom is much the lighter. The layer is held still too, so the stretch of a heavy atom's bond to one of its light atoms can be several times too low. The layer's copies are spectators, and whatever the equation names is added to them. Every structure has that same count, which stay whole on the slab but are arranged anew, and its energy is taken against the layer alone, as its own search arranged it, which needn't be the lowest way. What is added can squeeze the spectators into the rest of a small cell, which can cost more than on a wide face at this coverage. Only a metal atom that is added, bare or in a complex, may bond to spectators, and not if one of its ligands is their like. Any other bond to one counts as another species, and so as another step. Whether such a layer would form, or last at a process's temperature, isn't tested here. Each reactant and product is at its lowest found, in a cell of its own with the whole layer. But Ti(N(CH3)2)3(Cp)* was sought by landing the free molecule, so a lower form may lie behind a barrier. A path may pass through such a form, and the values still count from the given one.", "the_layer_alone_in_rev-vdW-DF2": {"copies_by_their_bonds": {"C to 1 Si": 5}}, "search": "The learned potential PET-MAD began 18 scans and 40 guesses with the bonds half made, tried tops in 96 further arrangements of the spectators, and refined the lowest. DFT tried 2 of its lowest paths, and a lower one may exist. Moves between sites, of the spectators too, are taken to be faster than the step.", "known_errors": ["Against 15 barriers of small molecules on Ru, Rh, Ir and NiAl, derived from measurements (three are those of functionals that match molecular beams, one of them RPBE), the mean absolute error was 0.41 eV (46% of the mean size) in rev-vdW-DF2, 0.50 (55%) in r²SCAN+rVV10, 0.35 (39%) in optB88-vdW and 0.16 (18%) in RPBE. On average rev-vdW-DF2 put the 7 from the gas 0.56 eV (77%) too low, the 5 splittings on the surface 0.29 eV (31%) too low and the 3 recombinations 0.28 eV (22%) too high. In rev-vdW-DF2, 29 differences between them of over 0.2 eV (0.87 on average) were 58% off, and 86% had the right sign. So rev-vdW-DF2 missed our pass mark (0.2 eV and 25%, with differences under 50% off and 85% right in sign). RPBE met it. Trends between faces are barely tested. No measured case had a halogen, a precursor or a large ligand, or was on Mo or a silicide.", "In all 26 whole reactions that were checked against tabulated enthalpies (of metal halides, carbonyls and RuO₄), all four methods put the way from the gaseous precursor to the film too far uphill, by a mean 1.6 to 1.9 eV a molecule (47% to 57% of the mean size). Their spread doesn't show this error, and how it's shared among the steps is unknown.", "That check is of clean faces. Among spectators only two values were checked, water's binding among O on Ru and CO's barrier to burning among O on Rh (with 0.44 of a layer, against the measured 0.5), and the mean absolute error was 0.18 eV (20% of the mean size) in rev-vdW-DF2, 0.33 (37%) in r²SCAN+rVV10, 0.18 (21%) in optB88-vdW and 0.27 (30%) in RPBE. These are too few for a pass.", "A lower arrangement may exist. A fragment that is no step's reactant has seldom had such a start.", "Of 161 random states and tops on covered faces, a search twice as long from another seed found one lower by over 0.1 eV for 29 (18%), by 1.12 eV at most, and only a higher one for 25. It found one for 1 of the 2 that had none.", "In 14 random cases with no spin in the narrower cells, VASP's r²SCAN+rVV10 gave the saddles' heights over their two ends within 0.008 eV of this program's on average (1.0% of their mean size), and 0.04 eV at worst."], "outcome": "The top is a saddle that was converged on DFT's forces, with a negative curvature along its mode. DFT relaxations from its two sides gave the structures before and after it. Those could stop at 0.05 eV/Å, so either may be a shelf and no true minimum.", "top_above_the_reactants_eV": {"covered": {"rev-vdW-DF2": 1.4, "r²SCAN+rVV10": 1.36, "optB88-vdW": 1.33, "RPBE": 2.16, "range": "0.83 eV, 53% of their mean size (0.07 eV without RPBE)"}, "clean": {"rev-vdW-DF2": 0.73, "r²SCAN+rVV10": 0.8, "optB88-vdW": 0.76, "RPBE": 0.64}}, "top_above_the_free_molecule_eV": {"covered": {"rev-vdW-DF2": 0.71, "r²SCAN+rVV10": 0.59, "optB88-vdW": 0.38, "RPBE": 2.67, "range": "2.29 eV, 211% of their mean size (0.33 eV without RPBE)", "signs": "agree"}, "clean": {"rev-vdW-DF2": -0.51, "r²SCAN+rVV10": -0.55, "optB88-vdW": -0.62, "RPBE": 1.12}}, "rise_of_the_top_from_the_clean_face_eV": {"rev-vdW-DF2": 1.22, "r²SCAN+rVV10": 1.15, "optB88-vdW": 1.0, "RPBE": 1.55, "range": "0.55 eV, 45% of their mean size (0.22 eV without RPBE)", "signs": "agree"}, "rates": {"about": "By transition-state theory, at kT/h over the highest in free energy of the top and the two sides, with no tunnelling, diffusion or count of equivalent paths. Where two fragments meet, a constant is per site, and is to be multiplied by both coverages. The adsorbate's atoms vibrate harmonically on a rigid slab, with imaginary modes and those under 50 cm⁻¹ raised to that, which understates the entropy of what is loosely bound. They leave out the layer's own vibrations and the entropy of its arrangements. The products apart have no energy here, so no rise to them is counted.", "°C": [200, 300, 400], "forward": {"rev-vdW-DF2_zero_point_change_to_the_top_eV": 0.01, "rev-vdW-DF2_prefactor_over_the_top_at_300_°C_per_s": "3.0e+11", "log10_rate_constant_per_s": {"rev-vdW-DF2": [-3.6, -0.9, 0.9], "r²SCAN+rVV10": [-3.1, -0.6, 1.2], "optB88-vdW": [-2.8, -0.4, 1.4], "RPBE": [-11.7, -7.6, -4.8], "range": [8.9, 7.2, 6.2], "range_without_RPBE": [0.8, 0.5, 0.5]}}, "from_the_gas": {"about": "Of an ideal gas that is trapped at every collision, and then either leaves or takes this step, on 15 sites a nm². It assumes a free way to where the path begins, which may be a ready hole in the layer, so the real chance may be orders of magnitude lower.", "collisions_per_site_and_s_at_10_Pa": [5200.0, 4700.0, 4300.0], "log10_chance_per_collision_if_the_way_in_is_free": {"rev-vdW-DF2": [-15.0, -13.5, -12.4], "r²SCAN+rVV10": [-13.7, -12.4, -11.5], "optB88-vdW": [-11.5, -10.5, -9.9], "RPBE": [-35.8, -30.7, -27.0], "range": [24.3, 20.2, 17.1], "range_without_RPBE": [3.5, 3.0, 2.5]}}}, "in_rev-vdW-DF2": {"apart": {"Ti(N(CH3)2)3(Cp)*": "it lies clear of the slab"}, "along_the_path": {"before": {"eV_against_the_top_on_the_structures_mesh": -0.8, "parting_Ti1–N6_Å": 2.23, "bonded": "N to 1 Si"}, "top": {"eV_against_the_top_on_the_structures_mesh": 0.0, "parting_Ti1–N6_Å": 3.73, "bonded": "N to 1 Si"}, "after": {"eV_against_the_top_on_the_structures_mesh": -0.36, "parting_Ti1–N6_Å": 4.65, "bonded": "N to 1 Si and 1 Ti"}}, "at_the_top": {"bonds_to_the_slab_Å": {"N6–Si(s)": [1.77]}, "own_bonds_Å": {"C2–N6": 1.46, "N6–C7": 1.46, "Ti1–N15": 1.94, "C11–N15": 1.46, "N15–C16": 1.45, "Ti1–N24": 1.88, "C20–N24": 1.44, "Ti1–C25": 2.48, "N24–C25": 1.45, "Ti1–C29": 2.36, "Ti1–C31": 2.34, "C29–C31": 1.43, "Ti1–C33": 2.35, "C31–C33": 1.42, "Ti1–C35": 2.33, "C33–C35": 1.42, "Ti1–C37": 2.37, "C29–C37": 1.42, "C35–C37": 1.42}, "bader_charge_e": -0.39, "bader_charges_e": {"Ti1": 1.72, "C2": 0.33, "N6": -1.41, "C7": 0.32, "C11": 0.33, "N15": -1.12, "C16": 0.34, "C20": 0.36, "N24": -1.1, "C25": 0.29, "C29": -0.14, "C31": -0.16, "C33": -0.13, "C35": -0.18, "C37": -0.14}, "work_function_eV": {"the_layer_alone": 4.34, "with_it": 3.65}, "moment_of_the_cell_μB": 0.57, "wavenumbers_cm-1": "101i 41 44 50 58 61 69 76 82 92 104 116 129 136 165 180 201 212 228 238 251 253 268 270 275 288 297 302 312 323 352 378 411 507 554 585 598 605 784 792 801 829 832 881 890 892 924 947 1005 1008 1033 1038 1040 1047 1051 1057 1060 1065 1097 1109 1111 1120 1129 1145 1168 1226 1228 1238 1247 1349 1352 1356 1374 1385 1392 1394 1409 1410 1416 1419 1422 1424 1425 1429 1431 1435 1438 1441 1448 1457 1491 2764 2861 2862 2867 2872 2876 2885 2895 2907 2914 2921 2932 2957 2983 3006 3014 3015 3025 3086 3119 3129 3135 3143", "to_the_nearest_spectators_Å": ["H26–H(l) 2.09", "H8–H(l) 2.10", "H10–H(l) 2.49"], "structure_Å": "Ti1 0.00 0.00 4.27; C2 2.67 2.03 2.22; H3 3.69 2.43 2.04; H4 2.53 1.94 3.30; H5 1.96 2.78 1.84; N6 2.46 0.75 1.56; C7 3.33 -0.30 2.06; H8 4.40 -0.10 1.85; H9 3.22 -0.40 3.16; H10 3.09 -1.27 1.59; C11 2.17 -1.10 5.95; H12 2.14 -1.14 7.06; H13 1.67 -2.00 5.57; H14 3.24 -1.14 5.65; N15 1.53 0.11 5.45; C16 2.19 1.29 6.00; H17 1.73 2.21 5.64; H18 2.16 1.28 7.10; H19 3.26 1.31 5.71; C20 -1.83 -2.55 3.91; H21 -2.57 -2.16 4.62; H22 -2.27 -2.53 2.89; H23 -1.62 -3.61 4.16; N24 -0.63 -1.75 3.98; C25 0.46 -2.13 3.10; H26 0.15 -2.25 2.05; H27 1.24 -1.33 3.09; H28 0.99 -3.05 3.43; C29 -1.05 1.95 5.08; H30 -0.81 2.35 6.06; C31 -2.06 0.98 4.79; H32 -2.72 0.51 5.52; C33 -2.05 0.74 3.40; H34 -2.68 0.03 2.86; C35 -1.01 1.52 2.82; H36 -0.74 1.54 1.76; C37 -0.42 2.29 3.86; H38 0.39 3.01 3.73; Si(s) 1.85 0.71 -0.10; H(l) -1.08 -3.75 1.26; H(l) 6.36 0.18 2.55; H(l) 4.69 -2.98 2.41"}}, "notes": ["Ti(N(CH3)2)3(Cp)* is bound differently on the clean face (N to 1 Si), so the two faces' values are of unlike states.", "In RPBE the reactant lies above the free molecule at this structure, so barriers and rates from that state mean little there."], "run_times": ["a search for a fragment's layers with the learned potential PET-MAD (216 atoms): 9,488 s on 16 vCPUs (AMD EPYC).", "anneals by molecular dynamics, and relaxations with a learned potential, and not DFT (146 atoms): 116 s on one shared H100.", "relaxations with a learned potential, and not DFT (146 atoms): 2 s on one shared H100.", "rev-vdW-DF2 relaxation of a slab in our DFT code, 4 runs (146 atoms): 328 to 700 s each on 16 vCPUs (AMD EPYC).", "rev-vdW-DF2 single point on a slab in our DFT code, with a search for lower electronic states, 4 runs (146 to 184 atoms): 39 to 496 s each on 16 vCPUs (AMD EPYC, Intel Xeon).", "a search for a fragment's poses with the learned potential PET-MAD (134 atoms): 1,696 s on 16 vCPUs (AMD EPYC).", "a search for a step's saddles with the learned potential PET-MAD, 2 runs (134 to 184 atoms): 3,873 to 7,312 s each on 16 vCPUs (AMD EPYC, Intel Xeon).", "a search for a fragment's poses among spectators with the learned potential PET-MAD (184 atoms): 1,998 s on 16 vCPUs (Intel Xeon).", "rev-vdW-DF2 search for a saddle and its ends in our DFT code, with the learned potential PET-MAD choosing the steps (184 atoms): 3,397 s on 16 vCPUs (Intel Xeon).", "r²SCAN+rVV10 single point on a slab in our DFT code, with a search for lower electronic states, 2 runs (146 to 184 atoms): 128 to 383 s each on 16 vCPUs (AMD EPYC).", "optB88-vdW single point on a slab in our DFT code, with a search for lower electronic states, 2 runs (146 to 184 atoms): 141 to 258 s each on 16 vCPUs (AMD EPYC, Intel Xeon).", "RPBE single point on a slab in our DFT code, with a search for lower electronic states, 2 runs (146 to 184 atoms): 31 to 137 s each on 16 vCPUs (AMD EPYC).", "rev-vdW-DF2 force constants of an adsorbate by finite differences in our DFT code, 7 runs (184 atoms): 1,457 to 4,308 s each on 16 vCPUs (AMD EPYC, Intel Xeon)."]}